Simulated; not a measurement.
{"material": "Os on BeTe(110)", "family": "semiconductors under one contact", "design": {"semiconductor": "BeTe", "face": "(110)", "contact": "Os"}, "name": "Os on BeTe(110)", "semiconductor": "BeTe", "semiconductor_face": "(110)", "contact": "Os", "contact_structure": "hcp", "contact_space_group": "P6_3/mmc", "spin": "none, so any magnetic order is left out", "terminating_element": null, "segregated_element": null, "method": "Periodic cells of alternating semiconductor and contact, each with two interfaces and its own orientation of the contact, which takes the strain. The learned potential PET-MAD chose each cell's endings and arrangement. Our DFT code then relaxed all but the semiconductor's middle in r²SCAN (PAW, 480 eV). A barrier joins r²SCAN's Fermi level to the bulk's HSE06 band edges through the electrostatic potential in that middle, with spin–orbit coupling in the valence edge. It and the interface energy are means of the cell's two interfaces. The interface energy is against the bulk semiconductor and the strained contact, whose strain energy is the learned potential's, at the chemical potentials given, which are in the middle of any range that is left free, and against the pure element for any added atoms. That with no reservoir has each cell at the potentials that favour it least, of those that the two crystals allow. A relaxation has settled once its forces are under 0.12 eV/Å and the next step promises under 0.03 eV, or once they are under 0.35 eV/Å and two steps have gained under 0.03 eV.", "check_against_measurements": {"summary": "The calculated electron barriers were compared with 84 published values, for cleanly laid metals and a few silicides on 16 semiconductors, and their difference between two semiconductors under one contact was 0.42 eV off (root mean square), or 0.38 eV without two partly finished cases. Diamond, SiC, GaN and ZnO were then set aside, as their barriers had been 0.6 to 1.2 eV off in separate checks of changing the contact, and on the other eleven it was 0.30 eV off, against 0.58 eV for predicting none, with barriers that were 0.16 eV too low on average, and nearly 0.4 eV on ZnS, ZnTe and CdTe. The difference between two contacts on one III–V crystal was worse than predicting none, and so was that between two nitrides or other such compounds on Si or Ge. On Ge, counting a later comparison, six of the seven contacts that were calculated under 0.35 eV measure 0.49 to 0.60. The ordered alloys, InAs, GaSb, AlSb, AlP, BP, BAs, BeTe, CdSe, the polar faces of CdS, compound contacts on any of these but Si and Ge, hole barriers, interface energies and the effect of changing the face are unchecked.", "properties": {"electron barrier": {"bar": "missed, with an error in a change of 0.42 eV, against a bar of 0.40 and 1.50 for predicting no change, once two partly finished cases are counted", "least_change_taken_as_resolved": "0.45 eV"}}, "failed": {"a barrier's change between two contacts on one III–V crystal": "an error in a change of 0.22 eV, against a bar of 0.40 and 0.17 for predicting no change", "a barrier's change between two nitrides or other such compounds on Si or Ge": "an error in a change of 0.36 eV, against a bar of 0.40 and 0.26 for predicting no change"}}, "notes": ["every interface is clean and at 0 K; the search lets the outer 3 to 4 Å of each crystal mix, which for a reactive metal can take up most or all of the contact, as that may be only 11 Å thick", "the search is short and can miss the lowest arrangement, and the barriers have no image lowering or band bending", "the k-mesh is shifted to leave out the zone's centre, so states at a band's very edge aren't sampled; a negative barrier means that the Fermi level lies in the band, and its size is rough", "VASP supplied the band edges' small steps from the k-mesh to the true extrema, and the spin–orbit shift"], "caution": "Some of these results are doubtful; see the notes after them.", "electron_barrier_eV": 1.46, "hole_barrier_eV": 0.95, "hse06_band_gap_eV": 2.41, "interface_energy_J_per_m2": 2.33, "interface_energy_with_no_reservoir_J_per_m2": 2.59, "values_are": "means over the cells", "cells_without_a_result": 0, "barrier_standard_error_eV": 0.13, "barrier_standard_error_is": "from the difference between a cell's two interfaces", "chemical_potentials_against_the_elements_eV": {"Be": -0.47, "Te": -0.47, "Os": 0.0}, "cells": [{"contact_face": "(0001)", "contact_strains_percent": [0.8, -5.5], "area_angstrom2": 68.0, "formula": "Be35Os87Te42", "electron_barrier_eV": 1.23, "hole_barrier_eV": 1.17, "interface_energy_J_per_m2": 2.23, "k_mesh": [4, 4, 1], "largest_force_eV_per_angstrom": 0.045, "relaxation_settled": true, "thickest_mixed_layer_angstrom": 0.3, "contact_atoms": 87, "contact_atoms_over_3.6_angstrom_from_the_semiconductors": 62, "structure_from_the_learned_potential": {"lattice_angstrom": [[4.002, 5.66, 0.0], [-8.005, 5.66, 0.0], [2.039, -3.41, 47.516]], "species": ["Os", "Os", "Os", "Os", "Os", "Os", "Os", "Os", "Os", "Os", "Os", "Os", "Os", "Os", "Os", "Os", "Os", "Os", "Os", "Os", "Os", "Os", "Be", "Te", "Te", "Te", "Te", "Te", "Te", "Te", "Te", "Be", "Be", "Be", "Be", "Be", "Be", "Te", "Te", "Te", "Te", "Te", "Te", "Be", "Be", "Be", "Te", "Te", "Te", "Be", "Be", "Be", "Te", "Te", "Te", "Be", "Be", "Be", "Te", "Te", "Te", "Be", "Be", "Be", "Te", "Te", "Te", "Be", "Be", "Be", "Te", "Te", "Te", "Be", "Be", "Be", "Te", "Te", "Te", "Be", "Be", "Be", "Te", "Te", "Te", "Be", "Be", "Be", "Be", "Be", "Be", "Te", "Te", "Te", "Te", "Te", "Te", "Te", "Os", "Os", "Os", "Os", "Os", "Os", "Os", "Os", "Os", "Os", "Be", "Os", "Os", "Os", "Os", "Os", "Os", "Os", "Os", "Os", "Os", "Os", "Os", "Os", "Os", "Os", "Os", "Os", "Os", "Os", "Os", "Os", "Os", "Os", "Os", "Os", "Os", "Os", "Os", "Os", "Os", "Os", "Os", "Os", "Os", "Os", "Os", "Os", "Os", "Os", "Os", "Os", "Os", "Os", "Os", "Os", "Os", "Os", "Os", "Os", "Os", "Os", "Os", "Os", "Os", "Os"], "cartesian_positions_angstrom": [[2.035, 4.281, -18.328], [-3.44, 10.463, -18.31], [0.21, 6.324, -18.307], [-1.612, 8.39, -18.295], [-3.08, 3.262, -18.292], [-0.52, 3.752, -18.291], [-2.349, 5.818, -18.284], [-1.238, 1.187, -18.282], [-4.878, 5.299, -18.271], [-6.716, 7.361, -18.269], [-4.16, 7.874, -18.27], [-1.612, 2.706, -16.184], [-0.895, 5.266, -16.186], [0.941, 3.244, -16.187], [1.658, 5.782, -16.186], [-5.246, 6.81, -16.162], [-1.993, 9.906, -16.166], [-2.722, 7.327, -16.155], [-0.148, 7.82, -16.155], [-4.555, 9.397, -16.161], [-3.414, 4.736, -16.096], [0.192, 0.69, -15.996], [-0.867, 9.101, -14.362], [0.224, 6.274, -13.968], [-0.206, 2.414, -13.944], [-3.388, 10.374, -13.934], [-4.084, 7.22, -13.805], [-3.213, 4.546, -13.208], [-6.01, 7.151, -10.153], [1.999, 7.162, -10.149], [-2.0, 7.171, -10.151], [-4.001, 6.031, -9.549], [-0.005, 6.049, -9.524], [-0.008, 0.382, -9.514], [-6.007, 8.46, -8.059], [-2.004, 2.806, -8.053], [-2.0, 8.465, -8.055], [-0.001, 4.227, -8.003], [-4.003, 4.23, -8.002], [-4.005, 9.883, -7.999], [-2.001, 7.075, -6.004], [-6.004, 7.075, -6.004], [-2.001, 1.415, -6.004], [-4.002, 5.66, -6.004], [-8.005, 5.66, -6.004], [0.0, 5.66, -6.004], [-4.002, 4.245, -4.002], [-4.002, 9.905, -4.002], [0.0, 4.245, -4.002], [-2.001, 8.49, -4.002], [-6.004, 8.49, -4.002], [-2.001, 2.83, -4.002], [-2.001, 7.075, -2.001], [-6.004, 7.075, -2.001], [-2.001, 1.415, -2.001], [-4.002, 5.66, -2.001], [-8.005, 5.66, -2.001], [0.0, 5.66, -2.001], [-4.002, 4.245, 0.0], [-4.002, 9.905, 0.0], [0.0, 4.245, 0.0], [-2.001, 8.49, 0.0], [-6.004, 8.49, 0.0], [-2.001, 2.83, 0.0], [-2.001, 7.075, 2.001], [-6.004, 7.075, 2.001], [-2.001, 1.415, 2.001], [-4.002, 5.66, 2.001], [-8.005, 5.66, 2.001], [0.0, 5.66, 2.001], [-4.002, 4.245, 4.002], [-4.002, 9.905, 4.002], [0.0, 4.245, 4.002], [-2.001, 8.49, 4.002], [-6.004, 8.49, 4.002], [-2.001, 2.83, 4.002], [-2.001, 7.075, 6.004], [-6.004, 7.075, 6.004], [-2.001, 1.415, 6.004], [-4.002, 5.66, 6.004], [-8.005, 5.66, 6.004], [0.0, 5.66, 6.004], [-4.0, 4.224, 7.997], [0.003, 4.222, 8.002], [-4.006, 9.892, 8.003], [-2.004, 8.478, 8.039], [-6.003, 8.462, 8.062], [-2.0, 2.801, 8.063], [-4.004, 6.052, 9.502], [0.008, 6.044, 9.511], [0.0, 0.395, 9.521], [-1.994, 7.164, 10.118], [-5.998, 7.161, 10.166], [1.999, 7.159, 10.169], [-6.227, 4.852, 13.895], [-2.818, 7.252, 13.89], [1.82, 4.499, 13.939], [-2.986, 3.342, 13.937], [-4.682, 4.028, 15.936], [-3.232, 9.038, 15.961], [-5.841, 8.596, 16.095], [3.004, 5.591, 16.1], [0.384, 4.967, 16.108], [-1.332, 7.071, 16.095], [1.241, 7.544, 16.12], [-2.041, 4.496, 16.125], [-6.513, 6.112, 16.138], [-3.893, 6.51, 16.151], [-0.282, 2.405, 16.272], [-1.759, 8.599, 18.145], [1.88, 4.457, 18.21], [-3.208, 3.426, 18.221], [-4.308, 8.064, 18.217], [-2.471, 6.014, 18.227], [-3.576, 10.629, 18.234], [-5.038, 5.472, 18.244], [0.08, 6.513, 18.251], [-1.371, 1.376, 18.289], [-0.661, 3.932, 18.309], [1.142, 1.906, 18.321], [-1.39, 7.061, 20.437], [-2.121, 4.479, 20.446], [1.159, 7.567, 20.46], [-3.202, 9.101, 20.437], [-3.936, 6.534, 20.438], [-4.665, 3.953, 20.436], [2.98, 5.5, 20.453], [-5.747, 8.599, 20.464], [-6.481, 6.014, 20.449], [0.437, 4.992, 20.456], [-0.296, 2.421, 20.478], [-2.486, 6.004, 22.631], [-3.216, 3.431, 22.635], [0.058, 6.518, 22.637], [-4.302, 8.057, 22.635], [-5.03, 5.483, 22.633], [-1.758, 8.575, 22.634], [1.879, 4.458, 22.641], [1.156, 1.881, 22.647], [-3.576, 10.628, 22.632], [-0.67, 3.948, 22.647], [-1.396, 1.367, 22.648], [-1.39, 7.049, 24.826], [-2.12, 4.476, 24.83], [1.154, 7.565, 24.831], [-3.208, 9.106, 24.825], [-3.936, 6.532, 24.826], [-4.664, 3.958, 24.827], [2.978, 5.503, 24.829], [-5.755, 8.591, 24.828], [-6.483, 6.016, 24.828], [0.428, 4.993, 24.831], [-0.298, 2.418, 24.828], [-2.484, 5.996, 27.011], [-3.217, 3.427, 27.024], [0.059, 6.516, 27.022], [-4.308, 8.061, 27.009], [-5.035, 5.479, 27.007], [-1.761, 8.574, 27.02], [1.877, 4.456, 27.015], [1.147, 1.881, 27.016], [-3.582, 10.628, 27.016], [-0.671, 3.94, 27.013], [-1.398, 1.371, 27.01]]}, "structure_relaxed_in_r2scan": {"lattice_angstrom": [[4.002, 5.66, 0.0], [-8.005, 5.66, 0.0], [2.048, -3.393, 47.482]], "species": ["Os", "Os", "Os", "Os", "Os", "Os", "Os", "Os", "Os", "Os", "Os", "Os", "Os", "Os", "Os", "Os", "Os", "Os", "Os", "Os", "Os", "Os", "Be", "Te", "Te", "Te", "Te", "Te", "Te", "Te", "Te", "Be", "Be", "Be", "Be", "Be", "Be", "Te", "Te", "Te", "Te", "Te", "Te", "Be", "Be", "Be", "Te", "Te", "Te", "Be", "Be", "Be", "Te", "Te", "Te", "Be", "Be", "Be", "Te", "Te", "Te", "Be", "Be", "Be", "Te", "Te", "Te", "Be", "Be", "Be", "Te", "Te", "Te", "Be", "Be", "Be", "Te", "Te", "Te", "Be", "Be", "Be", "Te", "Te", "Te", "Be", "Be", "Be", "Be", "Be", "Be", "Te", "Te", "Te", "Te", "Te", "Te", "Te", "Os", "Os", "Os", "Os", "Os", "Os", "Os", "Os", "Os", "Os", "Be", "Os", "Os", "Os", "Os", "Os", "Os", "Os", "Os", "Os", "Os", "Os", "Os", "Os", "Os", "Os", "Os", "Os", "Os", "Os", "Os", "Os", "Os", "Os", "Os", "Os", "Os", "Os", "Os", "Os", "Os", "Os", "Os", "Os", "Os", "Os", "Os", "Os", "Os", "Os", "Os", "Os", "Os", "Os", "Os", "Os", "Os", "Os", "Os", "Os", "Os", "Os", "Os", "Os", "Os", "Os"], "cartesian_positions_angstrom": [[2.027, 4.284, -18.298], [-3.446, 10.448, -18.311], [0.201, 6.318, -18.299], [-1.63, 8.384, -18.278], [-3.087, 3.251, -18.272], [-0.536, 3.753, -18.288], [-2.354, 5.816, -18.277], [-1.255, 1.182, -18.266], [-4.901, 5.301, -18.242], [-6.726, 7.347, -18.262], [-4.175, 7.868, -18.255], [-1.62, 2.714, -16.188], [-0.905, 5.281, -16.174], [0.933, 3.228, -16.2], [1.632, 5.782, -16.176], [-5.266, 6.826, -16.154], [-1.988, 9.89, -16.15], [-2.738, 7.322, -16.154], [-0.174, 7.828, -16.163], [-4.558, 9.397, -16.163], [-3.43, 4.72, -16.099], [0.178, 0.686, -15.991], [-0.798, 9.106, -14.344], [0.206, 6.318, -13.965], [-0.208, 2.428, -13.959], [-3.4, 10.368, -13.931], [-4.057, 7.181, -13.799], [-3.221, 4.551, -13.09], [-5.997, 7.158, -10.141], [2.01, 7.158, -10.134], [-1.987, 7.182, -10.133], [-3.987, 6.005, -9.594], [0.004, 6.038, -9.532], [0.008, 0.371, -9.529], [-5.999, 8.462, -8.054], [-1.999, 2.807, -8.05], [-1.99, 8.471, -8.047], [0.004, 4.224, -7.998], [-3.994, 4.232, -8.003], [-3.997, 9.881, -7.994], [-2.001, 7.075, -6.004], [-6.004, 7.075, -6.004], [-2.001, 1.415, -6.004], [-4.002, 5.66, -6.004], [-8.005, 5.66, -6.004], [0.0, 5.66, -6.004], [-4.002, 4.245, -4.002], [-4.002, 9.905, -4.002], [0.0, 4.245, -4.002], [-2.001, 8.49, -4.002], [-6.004, 8.49, -4.002], [-2.001, 2.83, -4.002], [-2.001, 7.075, -2.001], [-6.004, 7.075, -2.001], [-2.001, 1.415, -2.001], [-4.002, 5.66, -2.001], [-8.005, 5.66, -2.001], [0.0, 5.66, -2.001], [-4.002, 4.245, 0.0], [-4.002, 9.905, 0.0], [0.0, 4.245, 0.0], [-2.001, 8.49, 0.0], [-6.004, 8.49, 0.0], [-2.001, 2.83, 0.0], [-2.001, 7.075, 2.001], [-6.004, 7.075, 2.001], [-2.001, 1.415, 2.001], [-4.002, 5.66, 2.001], [-8.005, 5.66, 2.001], [0.0, 5.66, 2.001], [-4.002, 4.245, 4.002], [-4.002, 9.905, 4.002], [0.0, 4.245, 4.002], [-2.001, 8.49, 4.002], [-6.004, 8.49, 4.002], [-2.001, 2.83, 4.002], [-2.001, 7.075, 6.004], [-6.004, 7.075, 6.004], [-2.001, 1.415, 6.004], [-4.002, 5.66, 6.004], [-8.005, 5.66, 6.004], [0.0, 5.66, 6.004], [-3.991, 4.221, 7.99], [0.013, 4.215, 7.991], [-3.993, 9.882, 7.992], [-1.991, 8.47, 8.033], [-5.992, 8.46, 8.055], [-1.991, 2.799, 8.055], [-3.989, 6.034, 9.522], [0.026, 6.028, 9.519], [0.022, 0.371, 9.532], [-1.977, 7.159, 10.101], [-5.983, 7.162, 10.149], [2.023, 7.153, 10.14], [-6.207, 4.914, 13.936], [-2.837, 7.28, 13.918], [1.756, 4.458, 13.953], [-2.962, 3.314, 13.949], [-4.69, 4.028, 15.991], [-3.25, 9.059, 16.011], [-5.855, 8.591, 16.127], [2.963, 5.543, 16.12], [0.374, 4.956, 16.152], [-1.361, 7.064, 16.128], [1.225, 7.536, 16.138], [-2.086, 4.482, 16.151], [-6.513, 6.087, 16.187], [-3.898, 6.508, 16.177], [-0.308, 2.411, 16.269], [-1.764, 8.582, 18.188], [1.874, 4.446, 18.212], [-3.207, 3.416, 18.236], [-4.322, 8.061, 18.232], [-2.483, 5.998, 18.247], [-3.597, 10.641, 18.251], [-5.043, 5.47, 18.252], [0.073, 6.512, 18.252], [-1.381, 1.367, 18.295], [-0.677, 3.924, 18.325], [1.131, 1.897, 18.327], [-1.399, 7.043, 20.415], [-2.133, 4.466, 20.443], [1.143, 7.554, 20.463], [-3.219, 9.095, 20.415], [-3.95, 6.525, 20.424], [-4.671, 3.948, 20.411], [2.968, 5.489, 20.454], [-5.757, 8.582, 20.45], [-6.497, 6.008, 20.448], [0.422, 4.984, 20.444], [-0.309, 2.409, 20.457], [-2.496, 6.006, 22.631], [-3.221, 3.431, 22.636], [0.054, 6.517, 22.64], [-4.307, 8.056, 22.638], [-5.034, 5.483, 22.634], [-1.765, 8.571, 22.642], [1.874, 4.457, 22.634], [1.153, 1.882, 22.652], [-3.578, 10.626, 22.631], [-0.672, 3.952, 22.646], [-1.403, 1.366, 22.646], [-1.399, 7.053, 24.804], [-2.125, 4.481, 24.818], [1.149, 7.572, 24.829], [-3.214, 9.116, 24.815], [-3.943, 6.537, 24.826], [-4.67, 3.965, 24.81], [2.97, 5.51, 24.819], [-5.763, 8.597, 24.814], [-6.493, 6.027, 24.822], [0.426, 4.997, 24.819], [-0.306, 2.422, 24.796], [-2.485, 6.01, 27.016], [-3.217, 3.444, 27.02], [0.062, 6.53, 27.023], [-4.308, 8.077, 27.005], [-5.028, 5.49, 27.024], [-1.759, 8.58, 27.029], [1.877, 4.469, 27.028], [1.143, 1.9, 27.028], [-3.579, 10.643, 27.02], [-0.668, 3.952, 27.022], [-1.395, 1.382, 27.03]]}}, {"contact_face": "(0001)", "contact_strains_percent": [0.8, -5.5], "area_angstrom2": 68.0, "formula": "Be36Os88Te41", "electron_barrier_eV": 1.7, "hole_barrier_eV": 0.7, "interface_energy_J_per_m2": 2.3, "rough_electron_barriers_at_the_semiconductors_upper_and_lower_faces_from_the_field_in_its_middle_eV": [2.18, 1.23], "k_mesh": [4, 4, 1], "largest_force_eV_per_angstrom": 0.11, "relaxation_settled": true, "thickest_mixed_layer_angstrom": 0.0, "contact_atoms": 88, "contact_atoms_over_3.6_angstrom_from_the_semiconductors": 67, "structure_from_the_learned_potential": {"lattice_angstrom": [[4.002, 5.66, 0.0], [-8.005, 5.66, 0.0], [1.004, -4.15, 45.438]], "species": ["Os", "Os", "Os", "Os", "Os", "Os", "Os", "Os", "Os", "Os", "Os", "Os", "Os", "Os", "Os", "Os", "Os", "Os", "Os", "Os", "Os", "Os", "Be", "Be", "Te", "Te", "Te", "Te", "Te", "Te", "Be", "Be", "Be", "Be", "Be", "Be", "Te", "Te", "Te", "Te", "Te", "Te", "Be", "Be", "Be", "Te", "Te", "Te", "Be", "Be", "Be", "Te", "Te", "Te", "Be", "Be", "Be", "Te", "Te", "Te", "Be", "Be", "Be", "Te", "Te", "Te", "Be", "Be", "Be", "Te", "Te", "Te", "Be", "Be", "Be", "Te", "Te", "Te", "Be", "Be", "Be", "Te", "Te", "Te", "Be", "Be", "Be", "Be", "Be", "Be", "Te", "Te", "Te", "Te", "Te", "Te", "Te", "Te", "Be", "Os", "Os", "Os", "Os", "Os", "Os", "Os", "Os", "Os", "Os", "Os", "Os", "Os", "Os", "Os", "Os", "Os", "Os", "Os", "Os", "Os", "Os", "Os", "Os", "Os", "Os", "Os", "Os", "Os", "Os", "Os", "Os", "Os", "Os", "Os", "Os", "Os", "Os", "Os", "Os", "Os", "Os", "Os", "Os", "Os", "Os", "Os", "Os", "Os", "Os", "Os", "Os", "Os", "Os", "Os", "Os", "Os", "Os", "Os", "Os", "Os", "Os", "Os", "Os", "Os", "Os"], "cartesian_positions_angstrom": [[0.208, 6.825, -16.328], [-4.512, 6.318, -16.328], [-4.146, 3.74, -16.321], [-1.964, 5.272, -16.317], [0.944, 1.678, -16.31], [0.583, 4.252, -16.285], [-4.889, 8.89, -16.289], [-2.7, 10.425, -16.295], [-1.606, 2.697, -16.281], [-2.32, 7.844, -16.287], [2.771, 5.777, -16.269], [-5.527, 7.474, -14.207], [-5.139, 4.964, -14.201], [1.737, 6.958, -14.177], [-2.962, 6.459, -14.183], [-0.442, 5.459, -14.179], [-0.058, 2.818, -14.163], [-0.752, 7.993, -14.162], [-7.65, 5.952, -14.158], [-3.322, 9.013, -14.154], [-2.616, 3.902, -14.143], [2.12, 4.402, -13.994], [-2.235, 7.951, -12.294], [-1.657, 2.626, -12.285], [-4.105, 10.19, -11.944], [0.262, 4.283, -11.906], [-4.159, 4.031, -11.893], [-5.954, 7.159, -10.138], [2.037, 7.158, -10.069], [-2.074, 6.987, -10.059], [0.034, 5.757, -9.897], [-4.102, 5.668, -9.87], [-7.92, 5.842, -9.807], [-5.977, 8.436, -8.05], [-2.028, 8.461, -8.019], [-1.992, 2.855, -7.996], [0.03, 4.246, -8.001], [-3.998, 9.902, -7.998], [-4.029, 4.201, -7.975], [-2.001, 7.075, -6.004], [-6.004, 7.075, -6.004], [-2.001, 1.415, -6.004], [-4.002, 5.66, -6.004], [-8.005, 5.66, -6.004], [0.0, 5.66, -6.004], [-4.002, 4.245, -4.002], [-4.002, 9.905, -4.002], [0.0, 4.245, -4.002], [-2.001, 8.49, -4.002], [-6.004, 8.49, -4.002], [-2.001, 2.83, -4.002], [-2.001, 7.075, -2.001], [-6.004, 7.075, -2.001], [-2.001, 1.415, -2.001], [-4.002, 5.66, -2.001], [-8.005, 5.66, -2.001], [0.0, 5.66, -2.001], [-4.002, 4.245, 0.0], [-4.002, 9.905, 0.0], [0.0, 4.245, 0.0], [-2.001, 8.49, 0.0], [-6.004, 8.49, 0.0], [-2.001, 2.83, 0.0], [-2.001, 7.075, 2.001], [-6.004, 7.075, 2.001], [-2.001, 1.415, 2.001], [-4.002, 5.66, 2.001], [-8.005, 5.66, 2.001], [0.0, 5.66, 2.001], [-4.002, 4.245, 4.002], [-4.002, 9.905, 4.002], [0.0, 4.245, 4.002], [-2.001, 8.49, 4.002], [-6.004, 8.49, 4.002], [-2.001, 2.83, 4.002], [-2.001, 7.075, 6.004], [-6.004, 7.075, 6.004], [-2.001, 1.415, 6.004], [-4.002, 5.66, 6.004], [-8.005, 5.66, 6.004], [0.0, 5.66, 6.004], [-4.005, 9.882, 8.0], [-0.003, 4.228, 8.005], [-3.999, 4.236, 8.011], [-6.008, 8.464, 8.053], [-1.997, 8.47, 8.051], [-2.006, 2.809, 8.05], [-0.005, 0.377, 9.51], [-0.004, 6.05, 9.518], [-3.994, 6.013, 9.586], [-6.008, 7.152, 10.146], [2.003, 7.157, 10.144], [-1.997, 7.179, 10.154], [-3.57, 4.557, 13.056], [-6.374, 4.522, 13.669], [-5.113, 8.474, 13.81], [-0.55, 2.486, 13.818], [-0.06, 6.432, 13.844], [-3.097, 6.481, 14.223], [1.204, 2.676, 15.859], [-3.814, 4.721, 15.965], [-1.636, 6.281, 16.019], [-4.585, 9.907, 16.029], [-2.025, 8.871, 16.024], [-4.21, 7.322, 16.031], [-6.38, 5.76, 16.029], [-0.955, 1.118, 16.051], [0.894, 5.256, 16.054], [-1.299, 3.703, 16.054], [0.529, 7.831, 16.053], [0.613, 1.303, 18.132], [-3.022, 10.043, 18.137], [-4.836, 5.919, 18.136], [0.255, 3.857, 18.15], [-4.483, 3.359, 18.15], [-1.926, 2.324, 18.158], [-2.316, 4.902, 18.16], [-2.659, 7.468, 18.163], [-0.104, 6.439, 18.175], [-5.221, 8.501, 18.178], [2.432, 5.4, 18.192], [-6.411, 5.763, 20.357], [1.229, 2.674, 20.361], [-1.315, 3.707, 20.364], [-3.867, 4.733, 20.371], [-4.585, 9.876, 20.369], [0.864, 5.247, 20.372], [-1.682, 6.278, 20.367], [-4.229, 7.304, 20.359], [-0.946, 1.132, 20.373], [0.502, 7.823, 20.366], [-2.043, 8.851, 20.369], [0.609, 1.29, 22.554], [0.241, 3.863, 22.555], [-2.307, 4.893, 22.553], [-4.854, 5.923, 22.55], [2.425, 5.406, 22.552], [-0.124, 6.437, 22.555], [-2.671, 7.466, 22.554], [-5.216, 8.494, 22.554], [-1.942, 2.32, 22.55], [-4.49, 3.349, 22.555], [-3.032, 10.039, 22.553], [-6.411, 5.761, 24.744], [1.23, 2.674, 24.744], [-1.32, 3.704, 24.74], [-3.868, 4.735, 24.743], [-4.592, 9.877, 24.743], [0.864, 5.249, 24.741], [-1.686, 6.276, 24.746], [-4.232, 7.304, 24.743], [-0.954, 1.13, 24.739], [0.5, 7.821, 24.742], [-2.049, 8.849, 24.746], [0.602, 1.287, 26.928], [0.236, 3.865, 26.922], [-2.311, 4.89, 26.934], [-4.856, 5.923, 26.941], [2.424, 5.403, 26.925], [-0.129, 6.436, 26.926], [-2.679, 7.464, 26.933], [-5.213, 8.49, 26.935], [-1.94, 2.319, 26.922], [-4.492, 3.353, 26.924], [-3.039, 10.04, 26.932]]}, "structure_relaxed_in_r2scan": {"lattice_angstrom": [[4.002, 5.66, 0.0], [-8.005, 5.66, 0.0], [1.019, -4.176, 45.407]], "species": ["Os", "Os", "Os", "Os", "Os", "Os", "Os", "Os", "Os", "Os", "Os", "Os", "Os", "Os", "Os", "Os", "Os", "Os", "Os", "Os", "Os", "Os", "Be", "Be", "Te", "Te", "Te", "Te", "Te", "Te", "Be", "Be", "Be", "Be", "Be", "Be", "Te", "Te", "Te", "Te", "Te", "Te", "Be", "Be", "Be", "Te", "Te", "Te", "Be", "Be", "Be", "Te", "Te", "Te", "Be", "Be", "Be", "Te", "Te", "Te", "Be", "Be", "Be", "Te", "Te", "Te", "Be", "Be", "Be", "Te", "Te", "Te", "Be", "Be", "Be", "Te", "Te", "Te", "Be", "Be", "Be", "Te", "Te", "Te", "Be", "Be", "Be", "Be", "Be", "Be", "Te", "Te", "Te", "Te", "Te", "Te", "Te", "Te", "Be", "Os", "Os", "Os", "Os", "Os", "Os", "Os", "Os", "Os", "Os", "Os", "Os", "Os", "Os", "Os", "Os", "Os", "Os", "Os", "Os", "Os", "Os", "Os", "Os", "Os", "Os", "Os", "Os", "Os", "Os", "Os", "Os", "Os", "Os", "Os", "Os", "Os", "Os", "Os", "Os", "Os", "Os", "Os", "Os", "Os", "Os", "Os", "Os", "Os", "Os", "Os", "Os", "Os", "Os", "Os", "Os", "Os", "Os", "Os", "Os", "Os", "Os", "Os", "Os", "Os", "Os"], "cartesian_positions_angstrom": [[0.229, 6.851, -16.319], [-4.511, 6.352, -16.323], [-4.145, 3.769, -16.327], [-1.96, 5.301, -16.322], [0.963, 1.708, -16.299], [0.588, 4.281, -16.323], [-4.89, 8.91, -16.29], [-2.688, 10.446, -16.313], [-1.6, 2.716, -16.294], [-2.318, 7.864, -16.294], [2.76, 5.807, -16.297], [-5.532, 7.496, -14.21], [-5.128, 4.984, -14.211], [1.762, 6.995, -14.184], [-2.952, 6.487, -14.191], [-0.43, 5.477, -14.208], [-0.047, 2.849, -14.189], [-0.766, 8.025, -14.158], [-7.677, 5.964, -14.197], [-3.328, 9.032, -14.185], [-2.616, 3.918, -14.171], [2.123, 4.431, -13.959], [-2.261, 7.777, -12.329], [-1.65, 2.523, -12.297], [-4.097, 10.206, -11.968], [0.248, 4.301, -11.936], [-4.144, 4.008, -11.947], [-5.965, 7.149, -10.1], [2.026, 7.156, -10.048], [-2.078, 6.976, -10.028], [0.03, 5.759, -9.886], [-4.106, 5.686, -9.821], [-7.943, 5.843, -9.8], [-5.983, 8.439, -8.035], [-2.035, 8.463, -8.01], [-1.987, 2.855, -7.992], [0.028, 4.246, -7.998], [-4.007, 9.898, -7.994], [-4.028, 4.187, -7.969], [-2.001, 7.075, -6.004], [-6.004, 7.075, -6.004], [-2.001, 1.415, -6.004], [-4.002, 5.66, -6.004], [-8.005, 5.66, -6.004], [0.0, 5.66, -6.004], [-4.002, 4.245, -4.002], [-4.002, 9.905, -4.002], [0.0, 4.245, -4.002], [-2.001, 8.49, -4.002], [-6.004, 8.49, -4.002], [-2.001, 2.83, -4.002], [-2.001, 7.075, -2.001], [-6.004, 7.075, -2.001], [-2.001, 1.415, -2.001], [-4.002, 5.66, -2.001], [-8.005, 5.66, -2.001], [0.0, 5.66, -2.001], [-4.002, 4.245, 0.0], [-4.002, 9.905, 0.0], [0.0, 4.245, 0.0], [-2.001, 8.49, 0.0], [-6.004, 8.49, 0.0], [-2.001, 2.83, 0.0], [-2.001, 7.075, 2.001], [-6.004, 7.075, 2.001], [-2.001, 1.415, 2.001], [-4.002, 5.66, 2.001], [-8.005, 5.66, 2.001], [0.0, 5.66, 2.001], [-4.002, 4.245, 4.002], [-4.002, 9.905, 4.002], [0.0, 4.245, 4.002], [-2.001, 8.49, 4.002], [-6.004, 8.49, 4.002], [-2.001, 2.83, 4.002], [-2.001, 7.075, 6.004], [-6.004, 7.075, 6.004], [-2.001, 1.415, 6.004], [-4.002, 5.66, 6.004], [-8.005, 5.66, 6.004], [0.0, 5.66, 6.004], [-3.997, 9.877, 7.986], [-0.012, 4.23, 7.993], [-3.999, 4.297, 8.067], [-6.008, 8.468, 8.05], [-1.962, 8.493, 8.04], [-2.04, 2.837, 8.047], [0.0, 0.374, 9.51], [-0.019, 6.054, 9.522], [-4.004, 5.844, 10.038], [-6.036, 7.184, 10.118], [2.0, 7.143, 10.114], [-1.979, 7.225, 10.123], [-3.668, 4.747, 12.326], [-6.234, 4.474, 13.634], [-5.098, 8.503, 13.805], [-0.566, 2.478, 13.826], [-0.096, 6.455, 13.82], [-3.09, 6.172, 14.136], [1.207, 2.67, 15.884], [-3.818, 4.725, 16.043], [-1.676, 6.268, 15.993], [-4.591, 9.891, 16.027], [-2.003, 8.864, 16.024], [-4.191, 7.279, 15.976], [-6.393, 5.751, 16.009], [-0.938, 1.112, 16.056], [0.877, 5.267, 16.031], [-1.329, 3.692, 16.044], [0.497, 7.836, 16.032], [0.622, 1.292, 18.119], [-3.027, 10.036, 18.118], [-4.847, 5.918, 18.132], [0.247, 3.856, 18.131], [-4.487, 3.339, 18.163], [-1.939, 2.314, 18.147], [-2.321, 4.892, 18.154], [-2.667, 7.463, 18.132], [-0.108, 6.422, 18.172], [-5.21, 8.491, 18.164], [2.415, 5.387, 18.159], [-6.422, 5.747, 20.325], [1.227, 2.659, 20.316], [-1.318, 3.69, 20.328], [-3.872, 4.719, 20.325], [-4.596, 9.861, 20.323], [0.857, 5.232, 20.34], [-1.688, 6.268, 20.32], [-4.232, 7.29, 20.323], [-0.947, 1.115, 20.323], [0.494, 7.808, 20.327], [-2.053, 8.837, 20.342], [0.61, 1.288, 22.534], [0.242, 3.858, 22.537], [-2.303, 4.89, 22.53], [-4.854, 5.919, 22.533], [2.426, 5.403, 22.523], [-0.121, 6.433, 22.54], [-2.668, 7.462, 22.534], [-5.212, 8.493, 22.542], [-1.938, 2.317, 22.533], [-4.489, 3.345, 22.536], [-3.031, 10.036, 22.533], [-6.399, 5.76, 24.706], [1.243, 2.673, 24.717], [-1.305, 3.701, 24.713], [-3.85, 4.734, 24.7], [-4.58, 9.875, 24.702], [0.874, 5.246, 24.714], [-1.67, 6.275, 24.717], [-4.216, 7.301, 24.71], [-0.942, 1.128, 24.708], [0.515, 7.817, 24.707], [-2.038, 8.848, 24.729], [0.626, 1.297, 26.909], [0.261, 3.873, 26.922], [-2.296, 4.896, 26.917], [-4.832, 5.928, 26.928], [2.447, 5.412, 26.915], [-0.103, 6.443, 26.916], [-2.656, 7.471, 26.924], [-5.189, 8.502, 26.918], [-1.919, 2.329, 26.916], [-4.469, 3.36, 26.907], [-3.018, 10.045, 26.915]]}}, {"contact_face": "(10-10)", "contact_strains_percent": [1.7, -5.8], "area_angstrom2": 90.6, "formula": "Be51Os94Te54", "electron_barrier_eV": 1.38, "hole_barrier_eV": 1.03, "interface_energy_J_per_m2": 2.54, "rough_electron_barriers_at_the_semiconductors_upper_and_lower_faces_from_the_field_in_its_middle_eV": [1.28, 1.47], "k_mesh": [4, 2, 1], "largest_force_eV_per_angstrom": 0.077, "relaxation_settled": true, "thickest_mixed_layer_angstrom": 0.4, "contact_atoms": 94, "contact_atoms_over_3.6_angstrom_from_the_semiconductors": 62, "structure_from_the_learned_potential": {"lattice_angstrom": [[4.002, 5.66, 0.0], [-12.007, 5.66, 0.0], [3.695, 1.724, 42.646]], "species": ["Os", "Os", "Os", "Os", "Os", "Os", "Os", "Os", "Os", "Os", "Os", "Os", "Os", "Os", "Os", "Os", "Os", "Os", "Os", "Os", "Os", "Os", "Os", "Os", "Os", "Os", "Os", "Os", "Os", "Os", "Os", "Be", "Te", "Be", "Be", "Te", "Te", "Te", "Te", "Te", "Te", "Be", "Te", "Be", "Be", "Be", "Be", "Be", "Be", "Be", "Te", "Te", "Te", "Te", "Te", "Te", "Te", "Te", "Be", "Be", "Be", "Be", "Te", "Te", "Te", "Te", "Be", "Be", "Be", "Be", "Te", "Te", "Te", "Te", "Be", "Be", "Be", "Be", "Te", "Te", "Te", "Te", "Be", "Be", "Be", "Be", "Te", "Te", "Te", "Te", "Be", "Be", "Be", "Be", "Te", "Te", "Te", "Te", "Be", "Be", "Be", "Be", "Te", "Te", "Te", "Te", "Be", "Be", "Be", "Be", "Te", "Te", "Te", "Te", "Be", "Be", "Be", "Be", "Be", "Be", "Be", "Be", "Te", "Te", "Te", "Te", "Te", "Te", "Te", "Te", "Te", "Te", "Be", "Be", "Be", "Os", "Os", "Os", "Os", "Os", "Os", "Os", "Be", "Os", "Os", "Os", "Os", "Os", "Os", "Os", "Os", "Os", "Os", "Os", "Os", "Os", "Os", "Os", "Os", "Os", "Os", "Os", "Os", "Os", "Os", "Os", "Os", "Os", "Os", "Os", "Os", "Os", "Os", "Os", "Os", "Os", "Os", "Os", "Os", "Os", "Os", "Os", "Os", "Os", "Os", "Os", "Os", "Os", "Os", "Os", "Os", "Os", "Os", "Os", "Os", "Os", "Os", "Os", "Os"], "cartesian_positions_angstrom": [[-3.428, 2.145, -17.01], [-4.423, 6.391, -16.958], [-1.922, 7.097, -16.954], [-0.925, 2.84, -16.946], [1.574, 3.567, -16.935], [-9.416, 4.968, -16.919], [-6.913, 5.698, -16.913], [-7.921, 9.924, -16.904], [-2.686, 4.613, -16.166], [-5.144, 3.92, -16.145], [-3.644, 8.881, -16.13], [-0.189, 5.316, -16.127], [2.312, 6.044, -16.128], [-11.181, 6.736, -16.114], [-8.679, 7.446, -16.107], [-6.161, 8.147, -16.078], [-0.614, 7.438, -14.627], [-3.171, 6.759, -14.624], [-2.282, 2.475, -14.589], [0.276, 3.194, -14.585], [-6.654, 10.293, -14.557], [-9.224, 9.582, -14.559], [-8.133, 5.368, -14.516], [-5.581, 6.048, -14.492], [-9.945, 7.125, -13.845], [-0.465, 0.77, -13.794], [-4.852, 8.538, -13.783], [0.986, 5.649, -13.789], [-7.414, 7.82, -13.753], [-6.251, 3.494, -13.75], [-1.616, 4.926, -13.693], [-1.822, 7.13, -12.551], [-4.114, 4.721, -12.512], [-1.318, 2.543, -12.426], [-5.675, 7.066, -12.288], [-7.936, 9.991, -12.15], [-7.964, 4.484, -11.972], [0.172, 4.309, -11.682], [-9.982, 7.151, -10.148], [-1.974, 1.526, -10.081], [-2.022, 7.037, -10.069], [-4.033, 5.647, -10.035], [-6.027, 7.021, -9.918], [0.023, 5.787, -9.796], [-8.086, 5.75, -9.786], [0.042, 0.206, -9.78], [-10.005, 8.445, -8.044], [-2.002, 8.479, -8.034], [-1.978, 2.843, -8.006], [-6.014, 8.527, -7.962], [-4.001, 4.215, -8.056], [-8.018, 9.903, -8.009], [-8.013, 4.206, -7.965], [0.03, 4.242, -7.944], [-6.004, 7.075, -6.004], [-2.001, 7.075, -6.004], [-10.006, 7.075, -6.004], [-2.001, 1.415, -6.004], [-8.005, 5.66, -6.004], [-4.002, 5.66, -6.004], [0.0, 0.0, -6.004], [0.0, 5.66, -6.004], [-8.005, 4.245, -4.002], [-4.002, 4.245, -4.002], [-8.005, 9.905, -4.002], [0.0, 4.245, -4.002], [-6.004, 8.49, -4.002], [-6.004, 2.83, -4.002], [2.001, 2.83, -4.002], [-2.001, 2.83, -4.002], [-6.004, 7.075, -2.001], [-2.001, 7.075, -2.001], [-10.006, 7.075, -2.001], [-2.001, 1.415, -2.001], [-8.005, 5.66, -2.001], [-4.002, 5.66, -2.001], [0.0, 0.0, -2.001], [0.0, 5.66, -2.001], [-8.005, 4.245, 0.0], [-4.002, 4.245, 0.0], [-8.005, 9.905, 0.0], [0.0, 4.245, 0.0], [-6.004, 8.49, 0.0], [-6.004, 2.83, 0.0], [2.001, 2.83, 0.0], [-2.001, 2.83, 0.0], [-6.004, 7.075, 2.001], [-2.001, 7.075, 2.001], [-10.006, 7.075, 2.001], [-2.001, 1.415, 2.001], [-8.005, 5.66, 2.001], [-4.002, 5.66, 2.001], [0.0, 0.0, 2.001], [0.0, 5.66, 2.001], [-8.005, 4.245, 4.002], [-4.002, 4.245, 4.002], [-8.005, 9.905, 4.002], [0.0, 4.245, 4.002], [-6.004, 8.49, 4.002], [-6.004, 2.83, 4.002], [2.001, 2.83, 4.002], [-2.001, 2.83, 4.002], [-6.004, 7.075, 6.004], [-2.001, 7.075, 6.004], [-10.006, 7.075, 6.004], [-2.001, 1.415, 6.004], [-8.005, 5.66, 6.004], [-4.002, 5.66, 6.004], [0.0, 0.0, 6.004], [0.0, 5.66, 6.004], [-8.003, 4.229, 7.997], [-3.999, 4.223, 7.999], [-0.003, 4.229, 8.005], [-8.012, 9.896, 8.002], [-6.009, 8.484, 8.03], [-2.001, 8.465, 8.06], [-10.01, 8.466, 8.062], [-2.001, 2.798, 8.066], [-3.995, 6.052, 9.502], [-8.016, 6.054, 9.505], [0.004, 6.054, 9.519], [-0.003, 0.389, 9.531], [-6.004, 7.172, 10.101], [-2.001, 7.162, 10.157], [-10.004, 7.166, 10.167], [-2.001, 1.504, 10.171], [-7.188, 5.888, 13.67], [-4.204, 7.549, 13.747], [-7.917, 9.884, 13.792], [-3.305, 3.866, 14.246], [0.655, 1.909, 14.47], [-0.208, 5.927, 14.514], [-5.47, 4.52, 14.867], [-8.716, 7.968, 14.938], [-7.786, 3.917, 14.95], [-5.694, 6.714, 15.88], [-10.751, 5.266, 16.052], [-4.65, 2.442, 16.092], [2.76, 4.506, 16.148], [-8.239, 5.986, 16.154], [-3.179, 7.492, 16.157], [0.194, 3.884, 16.184], [-2.198, 3.148, 16.448], [-3.89, 4.96, 16.814], [-0.551, 1.381, 16.9], [1.078, 6.342, 16.937], [-10.008, 7.744, 16.937], [-7.447, 8.451, 16.947], [-5.003, 9.186, 16.95], [-6.432, 4.235, 16.958], [-1.498, 5.674, 16.967], [-7.98, 10.593, 18.431], [-4.479, 7.042, 18.431], [1.512, 4.217, 18.472], [-6.973, 6.336, 18.484], [-3.474, 2.813, 18.496], [-9.486, 5.636, 18.496], [-1.965, 7.783, 18.511], [-0.98, 3.517, 18.528], [-8.737, 8.121, 19.28], [-0.223, 5.999, 19.31], [-5.218, 4.597, 19.31], [-7.735, 3.861, 19.303], [0.768, 1.728, 19.311], [-2.731, 5.288, 19.307], [-1.727, 1.039, 19.312], [-6.231, 8.815, 19.334], [-5.726, 6.703, 20.91], [-8.228, 5.997, 20.87], [-3.233, 7.407, 20.88], [0.27, 3.864, 20.886], [-10.734, 5.28, 20.907], [-2.233, 3.162, 20.899], [2.778, 4.574, 20.876], [-4.722, 2.464, 20.892], [-7.482, 8.468, 21.72], [-9.983, 7.755, 21.707], [-4.976, 9.176, 21.724], [-1.482, 5.642, 21.701], [-0.479, 1.386, 21.717], [-3.978, 4.938, 21.734], [1.025, 6.342, 21.713], [-6.478, 4.23, 21.708], [-6.979, 6.346, 23.299], [-9.482, 5.634, 23.296], [-4.473, 7.06, 23.31], [-0.98, 3.515, 23.278], [-7.987, 10.582, 23.296], [-3.48, 2.814, 23.298], [1.525, 4.214, 23.277], [-1.981, 7.771, 23.279], [-8.736, 8.103, 24.119], [0.768, 1.733, 24.111], [-6.231, 8.82, 24.134], [-2.72, 5.298, 24.142], [-1.737, 1.031, 24.127], [-5.231, 4.586, 24.127], [-0.229, 5.997, 24.084], [-7.728, 3.877, 24.128]]}, "structure_relaxed_in_r2scan": {"lattice_angstrom": [[4.002, 5.66, 0.0], [-12.007, 5.66, 0.0], [3.694, 1.703, 42.629]], "species": ["Os", "Os", "Os", "Os", "Os", "Os", "Os", "Os", "Os", "Os", "Os", "Os", "Os", "Os", "Os", "Os", "Os", "Os", "Os", "Os", "Os", "Os", "Os", "Os", "Os", "Os", "Os", "Os", "Os", "Os", "Os", "Be", "Te", "Be", "Be", "Te", "Te", "Te", "Te", "Te", "Te", "Be", "Te", "Be", "Be", "Be", "Be", "Be", "Be", "Be", "Te", "Te", "Te", "Te", "Te", "Te", "Te", "Te", "Be", "Be", "Be", "Be", "Te", "Te", "Te", "Te", "Be", "Be", "Be", "Be", "Te", "Te", "Te", "Te", "Be", "Be", "Be", "Be", "Te", "Te", "Te", "Te", "Be", "Be", "Be", "Be", "Te", "Te", "Te", "Te", "Be", "Be", "Be", "Be", "Te", "Te", "Te", "Te", "Be", "Be", "Be", "Be", "Te", "Te", "Te", "Te", "Be", "Be", "Be", "Be", "Te", "Te", "Te", "Te", "Be", "Be", "Be", "Be", "Be", "Be", "Be", "Be", "Te", "Te", "Te", "Te", "Te", "Te", "Te", "Te", "Te", "Te", "Be", "Be", "Be", "Os", "Os", "Os", "Os", "Os", "Os", "Os", "Be", "Os", "Os", "Os", "Os", "Os", "Os", "Os", "Os", "Os", "Os", "Os", "Os", "Os", "Os", "Os", "Os", "Os", "Os", "Os", "Os", "Os", "Os", "Os", "Os", "Os", "Os", "Os", "Os", "Os", "Os", "Os", "Os", "Os", "Os", "Os", "Os", "Os", "Os", "Os", "Os", "Os", "Os", "Os", "Os", "Os", "Os", "Os", "Os", "Os", "Os", "Os", "Os", "Os", "Os", "Os", "Os"], "cartesian_positions_angstrom": [[-3.435, 2.172, -17.007], [-4.428, 6.42, -16.956], [-1.932, 7.117, -16.936], [-0.932, 2.872, -16.922], [1.562, 3.587, -16.912], [-9.415, 4.986, -16.901], [-6.921, 5.712, -16.888], [-7.929, 9.946, -16.898], [-2.707, 4.635, -16.162], [-5.144, 3.936, -16.142], [-3.643, 8.911, -16.107], [-0.212, 5.318, -16.074], [2.301, 6.054, -16.1], [-11.19, 6.759, -16.098], [-8.677, 7.471, -16.086], [-6.163, 8.194, -16.072], [-0.626, 7.43, -14.638], [-3.188, 6.799, -14.645], [-2.279, 2.485, -14.627], [0.285, 3.197, -14.535], [-6.656, 10.315, -14.556], [-9.229, 9.59, -14.561], [-8.131, 5.379, -14.499], [-5.584, 6.069, -14.517], [-9.945, 7.123, -13.819], [-0.471, 0.772, -13.808], [-4.856, 8.549, -13.77], [0.988, 5.721, -13.752], [-7.399, 7.849, -13.758], [-6.256, 3.516, -13.756], [-1.622, 4.964, -13.713], [-1.833, 7.154, -12.583], [-4.128, 4.731, -12.509], [-1.329, 2.47, -12.448], [-5.731, 7.133, -12.277], [-7.968, 10.01, -12.148], [-7.971, 4.452, -11.941], [0.114, 4.338, -11.694], [-9.991, 7.138, -10.122], [-1.965, 1.518, -10.061], [-2.024, 7.05, -10.08], [-4.019, 5.64, -10.01], [-6.014, 7.008, -9.9], [0.023, 5.806, -9.789], [-8.073, 5.743, -9.802], [0.037, 0.158, -9.83], [-10.002, 8.454, -8.044], [-2.003, 8.481, -8.04], [-1.968, 2.839, -8.01], [-6.009, 8.523, -7.969], [-3.992, 4.206, -8.036], [-8.01, 9.901, -8.003], [-8.009, 4.214, -7.963], [0.031, 4.251, -7.943], [-6.004, 7.075, -6.004], [-2.001, 7.075, -6.004], [-10.006, 7.075, -6.004], [-2.001, 1.415, -6.004], [-8.005, 5.66, -6.004], [-4.002, 5.66, -6.004], [0.0, 0.0, -6.004], [0.0, 5.66, -6.004], [-8.005, 4.245, -4.002], [-4.002, 4.245, -4.002], [-8.005, 9.905, -4.002], [0.0, 4.245, -4.002], [-6.004, 8.49, -4.002], [-6.004, 2.83, -4.002], [2.001, 2.83, -4.002], [-2.001, 2.83, -4.002], [-6.004, 7.075, -2.001], [-2.001, 7.075, -2.001], [-10.006, 7.075, -2.001], [-2.001, 1.415, -2.001], [-8.005, 5.66, -2.001], [-4.002, 5.66, -2.001], [0.0, 0.0, -2.001], [0.0, 5.66, -2.001], [-8.005, 4.245, 0.0], [-4.002, 4.245, 0.0], [-8.005, 9.905, 0.0], [0.0, 4.245, 0.0], [-6.004, 8.49, 0.0], [-6.004, 2.83, 0.0], [2.001, 2.83, 0.0], [-2.001, 2.83, 0.0], [-6.004, 7.075, 2.001], [-2.001, 7.075, 2.001], [-10.006, 7.075, 2.001], [-2.001, 1.415, 2.001], [-8.005, 5.66, 2.001], [-4.002, 5.66, 2.001], [0.0, 0.0, 2.001], [0.0, 5.66, 2.001], [-8.005, 4.245, 4.002], [-4.002, 4.245, 4.002], [-8.005, 9.905, 4.002], [0.0, 4.245, 4.002], [-6.004, 8.49, 4.002], [-6.004, 2.83, 4.002], [2.001, 2.83, 4.002], [-2.001, 2.83, 4.002], [-6.004, 7.075, 6.004], [-2.001, 7.075, 6.004], [-10.006, 7.075, 6.004], [-2.001, 1.415, 6.004], [-8.005, 5.66, 6.004], [-4.002, 5.66, 6.004], [0.0, 0.0, 6.004], [0.0, 5.66, 6.004], [-8.001, 4.223, 7.992], [-3.997, 4.219, 7.997], [0.003, 4.222, 8.001], [-8.006, 9.889, 7.999], [-6.004, 8.476, 8.029], [-1.998, 8.462, 8.055], [-10.004, 8.461, 8.058], [-1.998, 2.796, 8.062], [-3.996, 6.039, 9.522], [-8.005, 6.04, 9.517], [0.006, 6.038, 9.536], [0.002, 0.367, 9.556], [-6.001, 7.174, 10.1], [-1.997, 7.163, 10.15], [-10.0, 7.159, 10.156], [-1.998, 1.501, 10.16], [-7.223, 5.899, 13.706], [-4.224, 7.517, 13.768], [-7.907, 9.915, 13.794], [-3.361, 3.832, 14.213], [0.783, 1.9, 14.443], [-0.109, 5.93, 14.523], [-5.469, 4.55, 14.894], [-8.76, 7.979, 14.908], [-7.745, 3.898, 14.955], [-5.701, 6.672, 15.979], [-10.769, 5.291, 16.061], [-4.675, 2.424, 16.097], [2.758, 4.505, 16.153], [-8.243, 5.988, 16.14], [-3.197, 7.48, 16.161], [0.182, 3.859, 16.171], [-2.207, 3.139, 16.422], [-3.897, 4.935, 16.843], [-0.561, 1.38, 16.944], [1.074, 6.31, 16.942], [-10.015, 7.739, 16.947], [-7.446, 8.45, 16.916], [-5.022, 9.209, 16.947], [-6.443, 4.212, 16.942], [-1.515, 5.688, 16.993], [-7.985, 10.582, 18.44], [-4.483, 7.042, 18.415], [1.504, 4.204, 18.445], [-6.978, 6.325, 18.451], [-3.477, 2.814, 18.491], [-9.498, 5.647, 18.477], [-1.974, 7.772, 18.488], [-1.001, 3.515, 18.537], [-8.741, 8.138, 19.272], [-0.226, 5.995, 19.307], [-5.227, 4.599, 19.299], [-7.74, 3.864, 19.292], [0.763, 1.731, 19.306], [-2.734, 5.284, 19.29], [-1.73, 1.052, 19.303], [-6.232, 8.801, 19.302], [-5.736, 6.704, 20.895], [-8.235, 5.998, 20.875], [-3.237, 7.412, 20.878], [0.261, 3.864, 20.883], [-10.736, 5.273, 20.894], [-2.239, 3.162, 20.882], [2.768, 4.575, 20.868], [-4.728, 2.464, 20.892], [-7.488, 8.47, 21.722], [-9.991, 7.752, 21.722], [-4.984, 9.171, 21.726], [-1.488, 5.646, 21.712], [-0.486, 1.377, 21.712], [-3.985, 4.941, 21.728], [1.017, 6.337, 21.724], [-6.484, 4.231, 21.717], [-6.987, 6.346, 23.27], [-9.489, 5.633, 23.281], [-4.48, 7.058, 23.279], [-0.986, 3.508, 23.254], [-7.996, 10.585, 23.262], [-3.486, 2.82, 23.269], [1.522, 4.205, 23.266], [-1.99, 7.778, 23.26], [-8.74, 8.1, 24.12], [0.761, 1.734, 24.096], [-6.238, 8.825, 24.117], [-2.72, 5.299, 24.143], [-1.745, 1.029, 24.14], [-5.233, 4.588, 24.108], [-0.234, 5.997, 24.063], [-7.735, 3.876, 24.125]]}}, {"contact_face": "(0001)", "contact_strains_percent": [-2.5, -4.5], "area_angstrom2": 90.6, "formula": "Be46Os90Te53", "electron_barrier_eV": 1.53, "hole_barrier_eV": 0.88, "interface_energy_J_per_m2": 2.24, "rough_electron_barriers_at_the_semiconductors_upper_and_lower_faces_from_the_field_in_its_middle_eV": [1.72, 1.33], "k_mesh": [4, 2, 1], "largest_force_eV_per_angstrom": 0.054, "relaxation_settled": true, "thickest_mixed_layer_angstrom": 0.0, "contact_atoms": 90, "contact_atoms_over_3.6_angstrom_from_the_semiconductors": 63, "structure_from_the_learned_potential": {"lattice_angstrom": [[-8.005, 0.0, 0.0], [-4.002, -11.32, 0.0], [-1.433, 2.95, 41.184]], "species": ["Os", "Os", "Os", "Os", "Os", "Os", "Os", "Os", "Os", "Os", "Os", "Os", "Os", "Os", "Os", "Os", "Os", "Os", "Os", "Os", "Os", "Os", "Os", "Os", "Os", "Os", "Os", "Os", "Os", "Os", "Be", "Te", "Te", "Te", "Te", "Te", "Te", "Te", "Te", "Te", "Be", "Be", "Be", "Be", "Be", "Be", "Be", "Be", "Te", "Te", "Te", "Te", "Te", "Te", "Te", "Te", "Be", "Be", "Be", "Be", "Te", "Te", "Te", "Te", "Be", "Be", "Be", "Be", "Te", "Te", "Te", "Te", "Be", "Be", "Be", "Be", "Te", "Te", "Te", "Te", "Be", "Be", "Be", "Be", "Te", "Te", "Te", "Te", "Be", "Be", "Be", "Be", "Te", "Te", "Te", "Te", "Be", "Be", "Be", "Be", "Te", "Te", "Te", "Te", "Be", "Be", "Be", "Be", "Te", "Te", "Te", "Te", "Be", "Be", "Be", "Be", "Be", "Be", "Be", "Be", "Te", "Te", "Te", "Te", "Te", "Te", "Te", "Te", "Be", "Os", "Os", "Os", "Os", "Os", "Os", "Os", "Os", "Os", "Os", "Os", "Os", "Os", "Os", "Os", "Os", "Os", "Os", "Os", "Os", "Os", "Os", "Os", "Os", "Os", "Os", "Os", "Os", "Os", "Os", "Os", "Os", "Os", "Os", "Os", "Os", "Os", "Os", "Os", "Os", "Os", "Os", "Os", "Os", "Os", "Os", "Os", "Os", "Os", "Os", "Os", "Os", "Os", "Os", "Os", "Os", "Os", "Os", "Os", "Os"], "cartesian_positions_angstrom": [[-6.682, -2.564, -18.07], [-10.686, -9.351, -18.066], [-5.347, -4.826, -18.06], [-2.671, -0.297, -18.062], [-5.346, -9.35, -18.058], [-9.348, -7.09, -18.054], [-6.683, -7.089, -18.05], [-2.677, -4.821, -18.049], [-1.348, -2.559, -18.054], [-5.345, -0.296, -18.037], [-8.017, -0.293, -18.04], [-8.008, -9.355, -18.033], [-4.016, -2.564, -18.033], [-4.013, -7.086, -18.006], [-8.016, -4.824, -18.007], [-4.017, -10.082, -15.925], [-5.358, -3.317, -15.917], [-3.984, -1.042, -15.914], [-6.695, -1.062, -15.913], [-9.36, -10.071, -15.908], [-6.657, -10.102, -15.909], [-8.019, -3.289, -15.91], [-8.015, -7.833, -15.907], [-4.011, -5.548, -15.903], [-6.667, -5.574, -15.9], [-9.361, -5.578, -15.896], [-10.672, -7.836, -15.9], [-1.336, -1.043, -15.902], [-5.363, -7.837, -15.895], [-2.681, -3.303, -15.898], [-5.351, -0.289, -14.084], [-8.011, -4.807, -13.71], [-4.013, -7.068, -13.695], [-7.972, -9.411, -13.642], [-7.937, -0.184, -13.621], [-4.138, -2.546, -13.624], [-2.004, -4.159, -10.152], [-6.002, -9.819, -10.149], [-6.002, -4.159, -10.154], [-10.012, -9.82, -10.147], [-4.007, -10.942, -9.524], [-4.004, -5.276, -9.524], [-8.007, -10.934, -9.528], [-8.007, -5.268, -9.518], [-2.003, -2.859, -8.056], [-6.004, -8.515, -8.052], [-6.001, -2.858, -8.057], [-10.006, -8.514, -8.051], [-8.005, -1.439, -8.0], [-8.004, -7.094, -8.002], [-4.002, -1.432, -8.004], [-4.002, -7.095, -8.001], [-10.006, -9.905, -6.004], [-6.004, -9.905, -6.004], [-6.004, -4.245, -6.004], [-2.001, -4.245, -6.004], [-8.005, -5.66, -6.004], [-4.002, -5.66, -6.004], [-4.002, 0.0, -6.004], [-8.005, 0.0, -6.004], [-8.005, -7.075, -4.002], [-4.002, -7.075, -4.002], [-4.002, -1.415, -4.002], [-8.005, -1.415, -4.002], [-6.004, -2.83, -4.002], [-2.001, -2.83, -4.002], [-6.004, -8.49, -4.002], [-10.006, -8.49, -4.002], [-6.004, -4.245, -2.001], [-2.001, -4.245, -2.001], [-6.004, -9.905, -2.001], [-10.006, -9.905, -2.001], [-4.002, 0.0, -2.001], [-8.005, 0.0, -2.001], [-4.002, -5.66, -2.001], [-8.005, -5.66, -2.001], [-4.002, -1.415, 0.0], [-8.005, -1.415, 0.0], [-4.002, -7.075, 0.0], [-8.005, -7.075, 0.0], [-6.004, -8.49, 0.0], [-10.006, -8.49, 0.0], [-2.001, -2.83, 0.0], [-6.004, -2.83, 0.0], [-6.004, -9.905, 2.001], [-10.006, -9.905, 2.001], [-2.001, -4.245, 2.001], [-6.004, -4.245, 2.001], [-4.002, -5.66, 2.001], [-8.005, -5.66, 2.001], [0.0, 0.0, 2.001], [-4.002, 0.0, 2.001], [-4.002, -7.075, 4.002], [-8.005, -7.075, 4.002], [-8.005, -1.415, 4.002], [-4.002, -1.415, 4.002], [-2.001, -2.83, 4.002], [-6.004, -2.83, 4.002], [-10.006, -8.49, 4.002], [-6.004, -8.49, 4.002], [-2.001, -4.245, 6.004], [-6.004, -4.245, 6.004], [-10.006, -9.905, 6.004], [-6.004, -9.905, 6.004], [0.0, 0.0, 6.004], [-4.002, 0.0, 6.004], [-8.005, -5.66, 6.004], [-4.002, -5.66, 6.004], [-4.006, -1.475, 7.988], [-4.005, -7.065, 7.997], [-8.002, -7.049, 8.008], [-8.005, -1.447, 8.018], [-10.0, -8.434, 7.99], [-6.008, -8.479, 7.974], [-1.996, -2.891, 8.071], [-6.018, -2.898, 8.084], [-4.019, -5.316, 9.623], [-7.955, -11.148, 9.704], [-8.022, -5.432, 9.806], [-0.064, 0.113, 9.868], [-10.0, -9.882, 10.003], [-6.011, -9.806, 9.975], [-2.028, -4.155, 10.198], [-6.008, -4.164, 10.218], [-8.129, -7.046, 12.098], [-8.106, -1.231, 12.132], [-4.15, -7.797, 12.171], [-4.017, -0.56, 12.19], [-9.573, -9.297, 12.408], [-9.448, -10.94, 14.282], [-10.8, -8.67, 14.318], [-8.09, -8.672, 14.321], [-4.117, -10.953, 14.336], [-6.751, -10.927, 14.346], [-6.772, -6.387, 14.351], [-5.441, -8.687, 14.348], [-6.761, -1.91, 14.355], [-9.452, -6.372, 14.354], [-4.108, -6.359, 14.353], [-1.448, -1.912, 14.362], [-4.107, -1.953, 14.375], [-5.449, -4.152, 14.405], [-2.768, -4.154, 14.406], [-8.105, -4.148, 14.417], [-6.774, -0.357, 16.466], [-9.442, -9.419, 16.465], [-1.436, -0.361, 16.473], [-4.108, -0.362, 16.472], [-5.438, -7.153, 16.475], [-8.113, -7.157, 16.478], [-8.107, -2.622, 16.489], [-2.778, -7.149, 16.48], [-4.11, -9.418, 16.488], [-6.78, -9.419, 16.504], [-6.774, -4.893, 16.518], [-9.445, -4.889, 16.522], [-2.773, -2.628, 16.524], [-5.442, -2.627, 16.524], [-4.108, -4.882, 16.542], [-6.779, -10.936, 18.714], [-9.447, -10.931, 18.704], [-4.11, -1.871, 18.728], [-4.11, -10.933, 18.712], [-6.78, -1.872, 18.726], [-5.447, -4.141, 18.738], [-1.439, -1.873, 18.728], [-8.112, -4.138, 18.735], [-6.78, -6.409, 18.717], [-2.773, -4.14, 18.742], [-9.446, -6.408, 18.718], [-8.116, -8.67, 18.715], [-4.109, -6.409, 18.721], [-10.778, -8.67, 18.71], [-5.444, -8.67, 18.712], [-6.777, -9.415, 20.905], [-9.449, -9.416, 20.908], [-4.113, -0.356, 20.908], [-4.108, -9.413, 20.904], [-6.777, -0.357, 20.902], [-5.444, -2.623, 20.917], [-1.443, -0.359, 20.91], [-8.115, -2.621, 20.914], [-6.778, -4.887, 20.914], [-2.774, -2.619, 20.917], [-9.445, -4.89, 20.917], [-8.114, -7.152, 20.906], [-4.112, -4.887, 20.918], [-2.774, -7.154, 20.911], [-5.445, -7.152, 20.904]]}, "structure_relaxed_in_r2scan": {"lattice_angstrom": [[-8.005, 0.0, 0.0], [-4.002, -11.32, 0.0], [-1.426, 2.941, 41.175]], "species": ["Os", "Os", "Os", "Os", "Os", "Os", "Os", "Os", "Os", "Os", "Os", "Os", "Os", "Os", "Os", "Os", "Os", "Os", "Os", "Os", "Os", "Os", "Os", "Os", "Os", "Os", "Os", "Os", "Os", "Os", "Be", "Te", "Te", "Te", "Te", "Te", "Te", "Te", "Te", "Te", "Be", "Be", "Be", "Be", "Be", "Be", "Be", "Be", "Te", "Te", "Te", "Te", "Te", "Te", "Te", "Te", "Be", "Be", "Be", "Be", "Te", "Te", "Te", "Te", "Be", "Be", "Be", "Be", "Te", "Te", "Te", "Te", "Be", "Be", "Be", "Be", "Te", "Te", "Te", "Te", "Be", "Be", "Be", "Be", "Te", "Te", "Te", "Te", "Be", "Be", "Be", "Be", "Te", "Te", "Te", "Te", "Be", "Be", "Be", "Be", "Te", "Te", "Te", "Te", "Be", "Be", "Be", "Be", "Te", "Te", "Te", "Te", "Be", "Be", "Be", "Be", "Be", "Be", "Be", "Be", "Te", "Te", "Te", "Te", "Te", "Te", "Te", "Te", "Be", "Os", "Os", "Os", "Os", "Os", "Os", "Os", "Os", "Os", "Os", "Os", "Os", "Os", "Os", "Os", "Os", "Os", "Os", "Os", "Os", "Os", "Os", "Os", "Os", "Os", "Os", "Os", "Os", "Os", "Os", "Os", "Os", "Os", "Os", "Os", "Os", "Os", "Os", "Os", "Os", "Os", "Os", "Os", "Os", "Os", "Os", "Os", "Os", "Os", "Os", "Os", "Os", "Os", "Os", "Os", "Os", "Os", "Os", "Os", "Os"], "cartesian_positions_angstrom": [[-6.68, -2.556, -18.051], [-10.684, -9.346, -18.049], [-5.347, -4.818, -18.05], [-2.673, -0.288, -18.044], [-5.345, -9.344, -18.042], [-9.35, -7.084, -18.048], [-6.678, -7.083, -18.043], [-2.678, -4.816, -18.045], [-1.348, -2.552, -18.044], [-5.345, -0.289, -18.034], [-8.016, -0.282, -18.039], [-8.004, -9.347, -18.035], [-4.016, -2.554, -18.038], [-4.01, -7.078, -18.023], [-8.014, -4.815, -18.032], [-4.014, -10.09, -15.916], [-5.341, -3.305, -15.926], [-3.989, -1.044, -15.917], [-6.691, -1.052, -15.919], [-9.347, -10.075, -15.922], [-6.669, -10.094, -15.916], [-8.016, -3.304, -15.926], [-8.015, -7.835, -15.914], [-4.011, -5.556, -15.91], [-6.683, -5.565, -15.923], [-9.342, -5.567, -15.923], [-10.684, -7.828, -15.918], [-1.325, -1.037, -15.921], [-5.345, -7.826, -15.916], [-2.68, -3.299, -15.918], [-5.347, -0.294, -14.106], [-8.019, -4.828, -13.725], [-4.013, -7.085, -13.716], [-7.981, -9.391, -13.669], [-7.991, -0.255, -13.662], [-4.074, -2.559, -13.659], [-2.003, -4.16, -10.145], [-6.0, -9.823, -10.14], [-6.004, -4.16, -10.144], [-10.01, -9.822, -10.138], [-4.003, -10.957, -9.531], [-4.003, -5.292, -9.54], [-8.004, -10.948, -9.53], [-8.007, -5.288, -9.536], [-2.004, -2.862, -8.052], [-6.003, -8.518, -8.05], [-6.002, -2.861, -8.052], [-10.006, -8.517, -8.048], [-8.005, -1.442, -7.996], [-8.005, -7.098, -7.999], [-4.003, -1.438, -7.998], [-4.003, -7.098, -8.0], [-10.006, -9.905, -6.004], [-6.004, -9.905, -6.004], [-6.004, -4.245, -6.004], [-2.001, -4.245, -6.004], [-8.005, -5.66, -6.004], [-4.002, -5.66, -6.004], [-4.002, 0.0, -6.004], [-8.005, 0.0, -6.004], [-8.005, -7.075, -4.002], [-4.002, -7.075, -4.002], [-4.002, -1.415, -4.002], [-8.005, -1.415, -4.002], [-6.004, -2.83, -4.002], [-2.001, -2.83, -4.002], [-6.004, -8.49, -4.002], [-10.006, -8.49, -4.002], [-6.004, -4.245, -2.001], [-2.001, -4.245, -2.001], [-6.004, -9.905, -2.001], [-10.006, -9.905, -2.001], [-4.002, 0.0, -2.001], [-8.005, 0.0, -2.001], [-4.002, -5.66, -2.001], [-8.005, -5.66, -2.001], [-4.002, -1.415, 0.0], [-8.005, -1.415, 0.0], [-4.002, -7.075, 0.0], [-8.005, -7.075, 0.0], [-6.004, -8.49, 0.0], [-10.006, -8.49, 0.0], [-2.001, -2.83, 0.0], [-6.004, -2.83, 0.0], [-6.004, -9.905, 2.001], [-10.006, -9.905, 2.001], [-2.001, -4.245, 2.001], [-6.004, -4.245, 2.001], [-4.002, -5.66, 2.001], [-8.005, -5.66, 2.001], [0.0, 0.0, 2.001], [-4.002, 0.0, 2.001], [-4.002, -7.075, 4.002], [-8.005, -7.075, 4.002], [-8.005, -1.415, 4.002], [-4.002, -1.415, 4.002], [-2.001, -2.83, 4.002], [-6.004, -2.83, 4.002], [-10.006, -8.49, 4.002], [-6.004, -8.49, 4.002], [-2.001, -4.245, 6.004], [-6.004, -4.245, 6.004], [-10.006, -9.905, 6.004], [-6.004, -9.905, 6.004], [0.0, 0.0, 6.004], [-4.002, 0.0, 6.004], [-8.005, -5.66, 6.004], [-4.002, -5.66, 6.004], [-4.004, -1.471, 7.983], [-4.008, -7.074, 7.987], [-7.997, -7.066, 7.995], [-8.002, -1.444, 8.012], [-10.001, -8.441, 7.993], [-6.003, -8.492, 7.976], [-1.994, -2.881, 8.06], [-6.014, -2.886, 8.07], [-4.011, -5.324, 9.608], [-7.964, -11.162, 9.718], [-8.01, -5.429, 9.762], [-0.058, 0.109, 9.866], [-9.998, -9.888, 9.994], [-6.015, -9.823, 9.962], [-2.017, -4.168, 10.151], [-6.002, -4.17, 10.169], [-8.103, -7.019, 12.131], [-8.099, -1.211, 12.155], [-4.14, -7.794, 12.208], [-4.012, -0.565, 12.212], [-9.637, -9.348, 12.435], [-9.442, -10.928, 14.316], [-10.806, -8.653, 14.374], [-8.098, -8.652, 14.34], [-4.119, -10.946, 14.375], [-6.769, -10.925, 14.384], [-6.783, -6.372, 14.386], [-5.434, -8.662, 14.397], [-6.783, -1.904, 14.39], [-9.453, -6.37, 14.37], [-4.115, -6.359, 14.402], [-1.441, -1.903, 14.388], [-4.114, -1.925, 14.415], [-5.447, -4.136, 14.437], [-2.776, -4.144, 14.432], [-8.11, -4.139, 14.43], [-6.771, -0.348, 16.492], [-9.442, -9.415, 16.483], [-1.442, -0.353, 16.5], [-4.107, -0.357, 16.511], [-5.445, -7.144, 16.514], [-8.118, -7.148, 16.501], [-8.115, -2.618, 16.501], [-2.775, -7.137, 16.517], [-4.111, -9.411, 16.513], [-6.78, -9.41, 16.504], [-6.774, -4.881, 16.527], [-9.45, -4.882, 16.52], [-2.771, -2.622, 16.529], [-5.45, -2.621, 16.536], [-4.111, -4.867, 16.554], [-6.781, -10.918, 18.687], [-9.452, -10.918, 18.678], [-4.111, -1.856, 18.705], [-4.112, -10.919, 18.685], [-6.783, -1.856, 18.709], [-5.45, -4.123, 18.706], [-1.444, -1.857, 18.7], [-8.116, -4.122, 18.716], [-6.782, -6.396, 18.701], [-2.774, -4.124, 18.712], [-9.449, -6.394, 18.7], [-8.118, -8.654, 18.69], [-4.113, -6.392, 18.7], [-10.779, -8.657, 18.682], [-5.45, -8.654, 18.681], [-6.768, -9.421, 20.947], [-9.438, -9.42, 20.946], [-4.1, -0.364, 20.957], [-4.097, -9.42, 20.95], [-6.768, -0.362, 20.947], [-5.436, -2.624, 20.952], [-1.434, -0.363, 20.95], [-8.105, -2.627, 20.956], [-6.77, -4.896, 20.953], [-2.767, -2.625, 20.953], [-9.439, -4.896, 20.955], [-8.101, -7.161, 20.959], [-4.102, -4.894, 20.96], [-2.767, -7.161, 20.953], [-5.434, -7.158, 20.95]]}}], "notes_on_the_results": {"notes": ["in cells 1, 2 and 4 the two interfaces together are rich in the semiconductor's anions, as the search could choose among a face's endings and add atoms; a real contact with fewer to draw on could have another barrier", "the search could add or remove atoms at the chemical potentials given, as if from a reservoir, and the interface energy includes what that gained; had the two crystals been their only source, with pure elements left over, the same cells would give 2.59 J/m², or less if those elements reacted in turn"]}, "run_times": ["structure search with the learned potential PET-MAD, 4 runs (164 to 199 atoms): 570 to 850 s each on 16 vCPUs (AMD EPYC, Intel Xeon).", "r²SCAN relaxation in our DFT code, 4 runs (164 to 199 atoms): 270 to 944 s each on 16 vCPUs (AMD EPYC).", "r²SCAN single point in our DFT code (164 atoms): 456 s on 60 vCPUs (AMD EPYC).", "r²SCAN single point in our DFT code, 3 runs (165 to 199 atoms): 178 to 1,273 s each on 60 vCPUs (AMD EPYC, Intel Xeon)."]}